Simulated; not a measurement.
{"formula": "Mg3Cu2Al", "space_group": "Fd-3m", "property": "electric field gradients and quadrupole couplings", "method": {"name": "r²SCAN", "program": "dft", "known_error": "In our tests on 74 crystals, 83 quadrupole couplings of various elements lay typically 10% from the measured ones, and within 25% four times in five, though small ones can be far off."}, "notes": ["The gradients are for atoms at rest. Vzz is the tensor's principal value of largest size. A coupling is the size of eQVzz/h, for the isotope's tabulated quadrupole moment Q (Stone, IAEA, INDC(NDS)-0833, 2021)."], "caution": "Some of these results are doubtful; see the notes after them.", "values": {"sites": {"Mg": {"Vzz_1e21_V_per_m2": -1.08, "asymmetry": 0.45, "isotope": "25Mg", "quadrupole_coupling_size_MHz": 5.19, "highest_NQR_line_MHz": 1.5}, "Cu": {"Vzz_1e21_V_per_m2": -0.98, "asymmetry": 0.0, "Vzz_axis": "along ⟨111⟩", "isotope": "63Cu", "quadrupole_coupling_size_MHz": 5.23, "highest_NQR_line_MHz": 2.62}, "Al": {"Vzz_1e21_V_per_m2": -2.65, "asymmetry": 0.0, "isotope": "27Al", "quadrupole_coupling_size_MHz": 9.39, "highest_NQR_line_MHz": 2.82}}}, "structure": {"origin_choice": 2, "cell": {"a": 11.668}, "sites": [["Mg", "48f", 0.4286, 0.125, 0.125], ["Cu", "32e", 0.2066, 0.2066, 0.2066], ["Al", "16c", 0, 0, 0]], "relaxed_in": "r²SCAN", "starting_structure": "a guess, made by putting other elements into another crystal's structure, and relaxing or resizing it with learned potentials"}, "ground_state": {"method": "r²SCAN", "program": "dft", "energy_above_hull_meV_per_atom": 0, "magnetic_order": "none"}, "notes_on_the_results": {"notes": ["Among the atoms of Cu, Vzz lies along 4 different directions.", "By Löwdin's projections, Cu's d orbitals hold 9.78 electrons, and dxy + dx²−y² − (dxz + dyz)/2 − dz² is −0.03, with z along the axis of Vzz. These counts move charge from anions to cations, so they compare only between sites with like neighbours, and to about 0.03 electron. A positive imbalance makes Vzz more positive, but uneven p orbitals, which aren't counted, often outweigh it.", "At Mg and Al, a coarser mesh of k-points may change the gradient by up to a quarter, or by 0.04 × 10²¹ V/m² where it is small."]}, "run_times": {"this_property": ["r²SCAN single point with electric field gradients (24 atoms, 8×8×8 k-mesh): 11 s on 16 vCPUs (Intel Xeon).", "r²SCAN single point with electric field gradients (24 atoms, 6×6×6 k-mesh): 15 s on 4 vCPUs (AMD EPYC).", "r²SCAN single point (24 atoms, 6×6×6 k-mesh): 44 s on 4 vCPUs (Intel Xeon).", "Together these used 6.9 vCPU-minutes."]}}